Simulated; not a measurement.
{"formula": "Ti3Nb2Mo3", "space_group": "Immm", "property": "Bader charges", "method": {"name": "r²SCAN, with Bader's analysis of the density", "program": "our DFT code", "known_error": "In our tests on over 100 crystals, our DFT code's and VASP's mean charges of an element differed by 0.01 e in the median, and by about 0.3 e at most, in perchlorates, where our DFT code's match a calculation with all the electrons."}, "notes": ["Sites are numbered by element in the order of the structure's list, and are given only where an element's atoms differ by 0.05 e or more.", "A Bader charge is not an oxidation state: in a salt it's usually smaller, and in an alloy it also counts how the atoms share the space.", "Our own script averages the atoms' charges, and gives any maximum of the density on a bond between two like atoms of a non-metal or metalloid to those atoms.", "Electrons between the atoms, as in an electride, count as an atom's unless the density has a maximum there."], "values": {"mean_charges_e": {"Ti": 1.06, "Nb": 0.04, "Mo": -1.09}, "charges_of_unlike_sites_e": {"Mo1": -1.18, "Mo2": -1.04}, "mean_basin_volumes_Å3": {"Ti": 10.9, "Nb": 17.8, "Mo": 21.1}}, "structure": {"cell": {"a": 3.242, "b": 4.705, "c": 17.254}, "sites": [["Ti", "2a", 0, 0, 0], ["Ti", "4j", 0.5, 0, 0.3821], ["Nb", "4i", 0, 0, 0.243], ["Mo", "2c", 0.5, 0.5, 0], ["Mo", "4j", 0.5, 0, 0.1234]], "relaxed_in": "r²SCAN", "starting_structure": "a calculated one from the Alexandria database"}, "ground_state": {"method": "r²SCAN", "program": "our DFT code", "energy_above_hull_meV_per_atom": 60, "magnetic_order": "none"}, "run_times": {"this_property": ["Our DFT code, r²SCAN single point with Bader charges (8 atoms, 675 k-points): 50 s on 4 vCPUs (AMD EPYC)."]}}